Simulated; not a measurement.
{"material": "amorphous SiO₂/largely crystalline HfO₂ with an oxide layer of Po", "family": "dipole layers between amorphous silica and largely crystalline hafnia", "design": {"dopant": "Po", "codopant": null, "share": 50}, "added_cations_1e14_per_cm2": {"Po": 7.26}, "method": "Learned potentials made this structure. NEP89 quenched the two films, and PET-MAD relaxed them, and then, with every mass set to 25 u, melted the middle of the stack at 5000 K, held it at 3200 K for 4.5 ps, cooled it to 1400 K in 9 ps and then to 100 K, and relaxed it. r²SCAN at 500 eV (PAW, Γ point, dipole correction) then relaxed it for up to 12 steps, towards 0.12 eV/Å. Atoms tagged 0 stayed where the potentials put them, and those tagged 2 moved as one body. The undoped stacks' and crystalline oxides' values were calculated beforehand in the DFT code, with the same PAW files. A threshold shift is the vacuum step of a blank, which is the same stack with a layer of HfO₂, less this stack's.", "check_against_measurements": "This method missed its check: for six elements, differences between mean shifts were 0.32 V off, where 0.25 was allowed and predicting no change gives 0.44. That supports a large change's direction, and not its size. The other quantities are unchecked. No measured shift was compared for Po.", "limits": "There is no silicon channel, gate metal or fixed charge, and the layer was put at the interface by hand. The potentials have no explicit long-range electrostatics. PET-MAD's energies favour large dipoles more than r²SCAN's do, so it probably exaggerates differences between layers. The slab's free faces can set its gap. The melt's height is fixed by an assumed volume for each oxide, which the added thickness mostly repeats.", "note": "This is one small glass. Its step scatters from glass to glass by 0.6 to 1.2 V, depending on the layer, so only the mean of many is a prediction. A state's shares are as the DFT code divides it among the atoms, and another division would give other shares.", "zero_of_the_shifts": "The blank only adds HfO₂ to HfO₂, which should shift nothing, yet its vacuum step lies 0.26 ± 0.05 V from that of the stack with no layer, for an unknown cause. So the zero of these shifts is unsure by about that much, and those from the blank were mostly more negative than the measured ones.", "threshold_shift_of_all_cells_V": {"mean": -0.785, "standard_error": 0.059, "cells": 126, "mean_from_the_stack_with_no_layer": -0.517}, "r2SCAN": {"vacuum_step_hafnia_less_silica_eV": -0.914, "slab_gap_eV": 2.94, "highest_filled_state_shares": {"O": 0.86, "Si": 0.02, "Hf": 0.01, "Po": 0.11}, "lowest_empty_state_shares": {"O": 0.49, "Si": 0.01, "Hf": 0.04, "Po": 0.45}, "threshold_shift_V": -0.503, "largest_force_left_eV_per_angstrom": 0.068, "dopants": {"Po": {"effective_coordination_number": 4.59, "oxygen_bond_angstrom": 2.165, "share_of_its_oxygens_on_Si": 0.59, "share_of_its_oxygens_on_Hf": 0.47}}, "Si_O_Si_bridges": 40, "oxygens_on_one_Si": 18, "O_O_bonds": 0}, "structure_from_the_learned_potentials": {"cell_angstrom": [10.5, 10.5, 30.0], "elements": "O O O O O O Si O O O O O Si Si O O Si O O Si O O Si Si O O O Si O Si Si O O O O O Si O O O Si O O Si Si Si O Si Si Si Si Si O O Si Si O O O O O Si O O Si O O O O O O O Hf O Hf Hf O Hf Hf Hf O Hf O O O O O O O Hf Hf O Hf Hf O O O O Hf O O O Hf O O O O Hf O O O O O Hf O O O Hf Hf Hf O Hf O O O Hf Hf O O O O O O O O O O Hf Hf O O O Hf O O O Po O Po O Po O O Po O O O O Po Po Po O Po O O O O O", "tags": "110111010000111101000011111101010110011010100010111110011111100110000001211121212222122121212111212211212112111221112111122221221122122221211122111111111111111111111111", "positions_angstrom": [[7.555, 2.299, 9.332], [2.429, 0.256, 12.634], [5.738, 10.232, 6.476], [3.706, 10.029, 10.627], [3.33, 8.13, 12.56], [2.51, 3.332, 13.33], [6.43, 6.566, 7.705], [10.161, 6.927, 12.173], [1.25, 0.537, 7.59], [0.655, 1.933, 5.469], [3.642, 8.702, 6.915], [6.142, 5.999, 9.226], [6.675, 1.825, 10.626], [4.952, 6.532, 10.184], [10.044, 1.381, 9.288], [0.272, 9.414, 18.577], [0.728, 7.141, 8.106], [1.294, 6.165, 17.057], [9.621, 7.134, 5.559], [8.644, 1.46, 8.444], [10.139, 5.967, 7.863], [3.02, 0.403, 5.797], [7.207, 3.887, 13.059], [8.156, 9.776, 11.841], [5.031, 1.806, 10.345], [5.652, 7.226, 11.503], [0.782, 9.319, 11.606], [1.427, 0.068, 15.775], [0.461, 9.756, 5.364], [7.24, 6.47, 16.356], [0.999, 1.764, 8.626], [10.392, 1.519, 19.046], [2.16, 6.698, 7.453], [0.653, 7.454, 9.729], [5.804, 4.68, 13.221], [4.944, 6.432, 6.99], [1.363, 0.512, 5.973], [2.3, 1.754, 9.65], [7.342, 9.033, 13.053], [7.773, 0.113, 8.218], [0.689, 0.154, 12.586], [8.379, 9.39, 6.047], [7.643, 10.242, 15.424], [7.14, 9.61, 7.104], [4.124, 10.233, 6.854], [3.674, 7.267, 7.626], [10.438, 5.792, 14.563], [10.28, 2.947, 6.454], [0.945, 3.112, 13.044], [9.935, 5.557, 12.999], [10.384, 8.08, 11.04], [3.744, 0.917, 9.804], [10.43, 4.428, 18.892], [0.056, 8.493, 7.51], [9.87, 8.713, 6.058], [3.613, 9.666, 12.212], [8.872, 8.718, 10.815], [0.158, 2.976, 14.516], [3.996, 5.471, 11.016], [3.452, 1.807, 19.003], [7.18, 0.336, 11.085], [9.252, 5.818, 6.507], [8.962, 2.128, 6.992], [8.417, 4.977, 12.908], [7.004, 8.964, 14.63], [9.746, 4.379, 5.863], [3.961, 7.389, 9.221], [6.796, 8.162, 7.768], [7.65, 5.815, 6.912], [4.055, 0.388, 8.348], [0.745, 3.134, 7.77], [9.37, 0.074, 12.58], [5.158, 6.675, 23.106], [4.88, 3.892, 17.513], [5.166, 0.422, 19.321], [8.668, 5.653, 19.283], [5.158, 2.791, 24.579], [6.822, 8.214, 20.473], [3.408, 4.087, 24.209], [1.746, 0.386, 19.293], [1.658, 2.791, 24.582], [6.909, 9.338, 24.207], [10.408, 0.308, 22.821], [6.908, 2.837, 22.625], [2.004, 3.602, 16.525], [5.161, 8.043, 24.577], [5.158, 10.483, 24.631], [10.202, 0.054, 16.329], [3.406, 2.836, 22.624], [1.611, 5.64, 19.338], [3.408, 9.337, 24.207], [4.791, 0.484, 17.204], [6.906, 4.087, 24.209], [10.334, 3.024, 20.532], [3.413, 9.693, 19.033], [0.638, 0.004, 14.256], [3.408, 0.309, 22.817], [6.162, 9.165, 18.459], [8.656, 6.673, 23.107], [10.412, 8.088, 22.62], [5.226, 9.485, 20.79], [8.67, 1.758, 21.037], [10.408, 9.335, 24.208], [1.684, 1.685, 20.912], [3.409, 5.56, 22.82], [8.805, 2.108, 16.741], [5.168, 1.719, 20.964], [1.658, 6.673, 23.105], [10.382, 7.019, 19.011], [7.315, 4.125, 18.558], [5.768, 6.734, 17.047], [8.659, 8.042, 24.578], [8.658, 10.484, 24.636], [7.018, 2.945, 20.448], [1.564, 4.195, 20.834], [7.625, 7.561, 15.21], [10.409, 2.835, 22.627], [3.418, 2.21, 16.88], [10.294, 8.414, 20.516], [3.424, 3.167, 20.553], [5.441, 8.874, 15.088], [5.159, 1.424, 23.106], [3.409, 8.086, 22.622], [1.658, 5.233, 24.632], [5.158, 5.233, 24.634], [5.047, 5.548, 18.903], [1.658, 1.423, 23.109], [8.66, 2.792, 24.582], [2.813, 1.002, 15.171], [3.212, 4.518, 19.056], [8.654, 5.233, 24.635], [6.907, 5.559, 22.819], [1.696, 6.915, 20.93], [6.912, 8.088, 22.621], [1.658, 8.041, 24.576], [6.911, 0.311, 22.819], [1.659, 10.482, 24.634], [3.435, 8.247, 20.526], [10.407, 4.087, 24.211], [8.64, 4.228, 20.745], [5.028, 6.937, 20.982], [5.289, 4.184, 20.443], [8.66, 1.424, 23.11], [10.406, 5.559, 22.821], [7.007, 2.928, 11.753], [3.473, 6.976, 18.892], [3.988, 1.798, 13.586], [0.559, 1.781, 12.23], [9.026, 1.199, 14.752], [6.928, 1.476, 18.962], [0.202, 4.401, 16.18], [4.758, 2.591, 15.36], [1.569, 9.457, 20.75], [6.63, 3.236, 16.644], [1.862, 0.821, 17.235], [0.385, 4.432, 12.307], [7.492, 2.815, 14.284], [4.83, 10.377, 13.025], [4.669, 8.835, 17.016], [8.904, 0.466, 18.13], [0.16, 7.927, 16.957], [6.843, 6.556, 19.362], [4.424, 6.276, 12.864], [8.573, 6.407, 17.294], [8.536, 9.359, 20.15], [8.748, 6.944, 20.988], [7.126, 4.981, 15.707], [1.826, 8.973, 16.107]]}, "structure_after_r2SCAN": {"cell_angstrom": [10.5, 10.5, 30.0], "elements": "O O O O O O Si O O O O O Si Si O O Si O O Si O O Si Si O O O Si O Si Si O O O O O Si O O O Si O O Si Si Si O Si Si Si Si Si O O Si Si O O O O O Si O O Si O O O O O O O Hf O Hf Hf O Hf Hf Hf O Hf O O O O O O O Hf Hf O Hf Hf O O O O Hf O O O Hf O O O O Hf O O O O O Hf O O O Hf Hf Hf O Hf O O O Hf Hf O O O O O O O O O O Hf Hf O O O Hf O O O Po O Po O Po O O Po O O O O Po Po Po O Po O O O O O", "tags": "110111010000111101000011111101010110011010100010111110011111100110000001211121212222122121212111212211212112111221112111122221221122122221211122111111111111111111111111", "positions_angstrom": [[7.552, 2.338, 9.3], [2.332, 0.337, 12.614], [5.738, 10.232, 6.476], [3.673, 10.07, 10.647], [3.28, 8.21, 12.62], [2.409, 3.453, 13.236], [6.43, 6.566, 7.705], [10.057, 7.028, 12.12], [1.25, 0.537, 7.59], [0.655, 1.933, 5.469], [3.642, 8.702, 6.915], [6.142, 5.999, 9.226], [6.628, 1.923, 10.58], [4.93, 6.504, 10.17], [10.042, 1.374, 9.286], [0.093, 9.736, 18.529], [0.728, 7.141, 8.106], [1.088, 6.436, 16.998], [9.621, 7.134, 5.559], [8.644, 1.46, 8.444], [10.139, 5.967, 7.863], [3.02, 0.403, 5.797], [7.085, 4.014, 13.007], [8.082, 9.869, 11.808], [4.994, 1.861, 10.303], [5.551, 7.196, 11.524], [0.694, 9.404, 11.585], [1.278, 0.303, 15.76], [0.461, 9.756, 5.364], [7.131, 6.68, 16.281], [0.999, 1.764, 8.626], [10.204, 1.833, 19.001], [2.16, 6.698, 7.453], [0.614, 7.502, 9.724], [5.681, 4.797, 13.234], [4.944, 6.432, 6.99], [1.363, 0.512, 5.973], [2.287, 1.766, 9.65], [7.208, 9.148, 12.983], [7.773, 0.113, 8.218], [0.594, 0.243, 12.567], [8.379, 9.39, 6.047], [7.478, 10.472, 15.305], [7.14, 9.61, 7.104], [4.124, 10.233, 6.854], [3.674, 7.267, 7.626], [10.34, 5.925, 14.482], [10.28, 2.947, 6.454], [0.835, 3.22, 13.004], [9.82, 5.659, 12.928], [10.309, 8.171, 10.99], [3.728, 0.936, 9.791], [10.265, 4.739, 18.818], [0.056, 8.493, 7.51], [9.87, 8.713, 6.058], [3.538, 9.748, 12.238], [8.801, 8.827, 10.765], [0.048, 3.122, 14.481], [3.929, 5.427, 10.94], [3.298, 2.118, 18.923], [7.129, 0.452, 11.072], [9.252, 5.818, 6.507], [8.962, 2.128, 6.992], [8.296, 5.097, 12.848], [6.852, 9.162, 14.56], [9.746, 4.379, 5.863], [3.961, 7.389, 9.221], [6.796, 8.162, 7.768], [7.65, 5.815, 6.912], [4.055, 0.388, 8.348], [0.745, 3.134, 7.77], [9.283, 0.144, 12.59], [4.986, 7.044, 23.037], [4.746, 4.118, 17.398], [4.993, 0.742, 19.263], [8.495, 5.979, 19.228], [4.985, 3.16, 24.51], [6.643, 8.514, 20.407], [3.235, 4.456, 24.14], [1.58, 0.722, 19.234], [1.486, 3.16, 24.513], [6.737, 9.707, 24.138], [10.236, 0.677, 22.752], [6.735, 3.206, 22.556], [1.944, 3.941, 16.34], [4.988, 8.412, 24.508], [4.985, 10.852, 24.562], [10.047, 0.29, 16.296], [3.234, 3.205, 22.556], [1.456, 5.962, 19.267], [3.236, 9.706, 24.138], [4.642, 0.748, 17.133], [6.733, 4.456, 24.14], [10.17, 3.365, 20.469], [3.241, 10.006, 18.961], [0.535, 0.146, 14.239], [3.236, 0.678, 22.748], [6.012, 9.445, 18.396], [8.484, 7.042, 23.038], [10.239, 8.456, 22.552], [5.068, 9.838, 20.72], [8.497, 2.097, 20.944], [10.236, 9.704, 24.139], [1.527, 2.052, 20.826], [3.237, 5.928, 22.751], [8.63, 2.35, 16.646], [5.0, 2.066, 20.877], [1.485, 7.042, 23.036], [10.232, 7.348, 18.958], [7.168, 4.408, 18.474], [5.648, 6.896, 16.949], [8.486, 8.411, 24.509], [8.485, 10.853, 24.567], [6.852, 3.277, 20.376], [1.405, 4.56, 20.761], [7.518, 7.784, 15.152], [10.237, 3.204, 22.558], [3.285, 2.499, 16.784], [10.144, 8.763, 20.458], [3.258, 3.503, 20.474], [5.317, 9.052, 15.086], [4.987, 1.793, 23.038], [3.237, 8.455, 22.554], [1.485, 5.602, 24.563], [4.985, 5.602, 24.565], [4.892, 5.803, 18.732], [1.486, 1.792, 23.04], [8.487, 3.161, 24.513], [2.686, 1.189, 15.132], [3.037, 4.824, 18.942], [8.482, 5.602, 24.566], [6.734, 5.928, 22.75], [1.538, 7.278, 20.838], [6.739, 8.457, 22.553], [1.485, 8.41, 24.507], [6.738, 0.68, 22.75], [1.487, 10.851, 24.566], [3.279, 8.57, 20.462], [10.235, 4.456, 24.142], [8.467, 4.574, 20.691], [4.879, 7.318, 20.937], [5.124, 4.515, 20.323], [8.488, 1.793, 23.041], [10.233, 5.928, 22.752], [6.885, 3.068, 11.688], [3.366, 7.301, 18.803], [3.873, 1.916, 13.526], [0.458, 1.871, 12.206], [8.933, 1.368, 14.727], [6.773, 1.769, 18.877], [0.102, 4.626, 16.116], [4.646, 2.771, 15.261], [1.398, 9.826, 20.702], [6.526, 3.453, 16.554], [1.666, 1.176, 17.171], [0.257, 4.522, 12.244], [7.372, 2.948, 14.224], [4.734, 10.51, 13.038], [4.519, 9.126, 16.987], [8.717, 0.742, 18.167], [-0.007, 8.209, 16.936], [6.66, 6.842, 19.306], [4.232, 6.26, 12.79], [8.45, 6.71, 17.246], [8.377, 9.727, 20.033], [8.57, 7.321, 20.901], [7.143, 5.175, 15.653], [1.695, 9.229, 16.174]]}, "run_times": ["melt and quench of 2 cells with the learned potential PET-MAD, 64 runs (168 atoms): 2,073 to 5,626 s each on 4 vCPUs (AMD EPYC, Intel Xeon).", "r²SCAN relaxation, 128 runs (168 atoms): 518 to 2,267 s each on 16 vCPUs (AMD EPYC, Intel Xeon).", "HSE06 single point, 4 runs (168 atoms): 678 to 897 s each on 16 vCPUs (AMD EPYC)."]}